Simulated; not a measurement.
{"material": "amorphous Hf₀.₈B₀.₂O₁.₉ on Si", "family": "amorphous insulators on silicon, germanium and other cubic channels", "design": {"channel": "Si", "host": "Hf", "guest": "B", "share": 0.2, "nitrogen": 0}, "what": "one periodic stack of amorphous Hf₀.₈B₀.₂O₁.₉ and Si(001), with two interfaces", "formula": "Hf32B8O92Si88", "method": "A stack is periodic, with two abrupt interfaces on Si(001), and has no native oxide, interlayer, hydrogen or fixed charge. The insulator has just enough extra anions to take the electrons of the faces' cut bonds. The insulator was melted and quenched between the faces by the learned potential PET-MAD, with every mass set to 25 u, under restraints that keep the channel whole, its back bonds free of anions, the anions apart and the film unpolarised. Then r²SCAN relaxed it for up to about eight steps at one k-point, with the channel's inner planes held, and lined up the two sides by the potentials at their atoms. The insulator's edges are medians over 6 cells of the glass alone, which PET-MAD quenched and r²SCAN relaxed. They are from PBE0 with 1/ε∞ of exact exchange, in one snapshot of PET-MAD's zero-point and 300 K vibrations. The channel's edges are HSE06's at r²SCAN's lattice, with the valence edge raised as spin–orbit coupling raises r²SCAN's. The code is our DFT code, but for the channel's lattice and spin–orbit shift and the glass's ε∞, which are VASP's.", "check_against_measurements": {"summary": "This method failed its check, against internal photoemission from one group on 12 channels and photoemission from seven groups on silicon. Between channels, a change in the insulator's conduction edge over the channel's valence edge was 0.68 eV off (root mean square), where 0.5 was allowed and predicting no change gives 0.70. A change of insulator was 0.69 eV off for electrons, against 0.64, and 0.87 for holes, against 0.92. Without silica, both were about twice as far off as predicting no change. Against internal photoemission, the conduction edges of insulators other than silica lay 0.5 eV too low on silicon, on average, and 0.5 eV too high on germanium. Barriers for holes were 0.7 eV too high on average, and Al₂O₃'s and HfO₂'s on silicon 0.9 to 2.3 eV too high. Nine of the alloy channels weren't compared, SiGe among them. The channel's gap, which the barrier for electrons subtracts, is unchecked, as are the density, the permittivity and the bonds.", "properties": {}}, "caveats": ["The potential feels no long-range field, and it sets where the ions near the interface end up, and so the interface's dipole. Melting eight pairs again in r²SCAN moved their mean barriers by up to 0.7 eV, and the standard errors leave that out.", "A stack has a gap if r²SCAN gives it over 0.3 eV at its one k-point. The others are averaged in, and the mean is unsound if they are the majority.", "By our own rule, a cell is partly crystallised if its cations' strongest Bragg peak is over half a perfect crystal's. Glassy ones have 0.15 to 0.4 of it, and some lie between.", "The hybrid's gaps of these glasses can miss those of real films by about 2 eV either way. Silica's is 9.9 eV against a measured 8.9 (Afanas'ev and Stesmans, 2000)."], "against_photoemission": "This very pair wasn't compared. In the check's HfO₂ on Si, the insulator's conduction edge over the channel's valence edge is 0.65 eV below the median of 3 series of measurements (whose values span 0.1 eV), and the barrier for holes is 1.12 eV above the median of 6 series of measurements (whose values span 0.6 eV). In the check's Hf₀.₉Si₀.₁O₂ on Si, the insulator's conduction edge over the channel's valence edge is 0.25 eV below one group's measured value, and the barrier for holes is 0.63 eV above one group's measured value. This design may miss by another amount.", "this_stack": {"electron_barrier_ev": 1.661, "hole_barrier_ev": 3.543, "r2scan_gap_at_one_k_point_ev": 1.162}, "mean_of_all_stacks": {"electron_barrier_ev": 1.719, "hole_barrier_ev": 3.484, "percent_with_a_gap": 80.0}, "partly_crystallised": false, "strongest_bragg_peak_of_the_cations": 0.281, "mean_atom_of_the_channel_faces": {"bonds_to_insulator_anions": 2.0, "bonds_to_insulator_cations": 0.0, "bonds_along_the_face": 0.0, "share_with_under_four_bonds": 0.0}, "largest_force_left_ev_angstrom": 0.182, "quench_ps": 14.1, "structure_from_learned_potential": {"lattice_angstrom": [[10.88, 0.0, 0.0], [0.0, 10.88, 0.0], [0.0, 0.0, 31.484]], "sites_fractional": [["Si", 0.9787, 0.9683, 0.4367], ["Si", 0.2882, 0.2642, 0.4339], ["Si", 0.0309, 0.538, 0.4349], ["Si", 0.2289, 0.7489, 0.4323], ["Si", 0.5409, 0.0193, 0.4365], ["Si", 0.7321, 0.2414, 0.4356], ["Si", 0.4926, 0.4696, 0.4368], ["Si", 0.7824, 0.7568, 0.4287], ["Si", 0.1353, 0.379, 0.3953], ["Si", 0.3911, 0.1227, 0.3903], ["Si", 0.1201, 0.8773, 0.3867], ["Si", 0.3818, 0.6279, 0.3962], ["Si", 0.6269, 0.3727, 0.3881], ["Si", 0.8798, 0.1273, 0.3952], ["Si", 0.6358, 0.8745, 0.3907], ["Si", 0.8927, 0.6264, 0.3846], ["Si", 0.0052, 0.253, 0.3501], ["Si", 0.2539, 0.0039, 0.347], ["Si", 0.0046, 0.7547, 0.3419], ["Si", 0.2557, 0.5037, 0.3489], ["Si", 0.5027, 0.2506, 0.3446], ["Si", 0.7558, 0.0049, 0.3473], ["Si", 0.5025, 0.7507, 0.3487], ["Si", 0.7532, 0.5019, 0.3462], ["Si", 0.125, 0.125, 0.3024], ["Si", 0.375, 0.375, 0.3024], ["Si", 0.125, 0.625, 0.3024], ["Si", 0.375, 0.875, 0.3024], ["Si", 0.625, 0.125, 0.3024], ["Si", 0.875, 0.375, 0.3024], ["Si", 0.625, 0.625, 0.3024], ["Si", 0.875, 0.875, 0.3024], ["Si", 0.0, 0.0, 0.2592], ["Si", 0.25, 0.25, 0.2592], ["Si", 0.0, 0.5, 0.2592], ["Si", 0.25, 0.75, 0.2592], ["Si", 0.5, 0.0, 0.2592], ["Si", 0.75, 0.25, 0.2592], ["Si", 0.5, 0.5, 0.2592], ["Si", 0.75, 0.75, 0.2592], ["Si", 0.125, 0.375, 0.216], ["Si", 0.375, 0.125, 0.216], ["Si", 0.125, 0.875, 0.216], ["Si", 0.375, 0.625, 0.216], ["Si", 0.625, 0.375, 0.216], ["Si", 0.875, 0.125, 0.216], ["Si", 0.625, 0.875, 0.216], ["Si", 0.875, 0.625, 0.216], ["Si", 0.0, 0.25, 0.1728], ["Si", 0.25, 0.0, 0.1728], ["Si", 0.0, 0.75, 0.1728], ["Si", 0.25, 0.5, 0.1728], ["Si", 0.5, 0.25, 0.1728], ["Si", 0.75, 0.0, 0.1728], ["Si", 0.5, 0.75, 0.1728], ["Si", 0.75, 0.5, 0.1728], ["Si", 0.125, 0.125, 0.1296], ["Si", 0.375, 0.375, 0.1296], ["Si", 0.125, 0.625, 0.1296], ["Si", 0.375, 0.875, 0.1296], ["Si", 0.625, 0.125, 0.1296], ["Si", 0.875, 0.375, 0.1296], ["Si", 0.625, 0.625, 0.1296], ["Si", 0.875, 0.875, 0.1296], ["Si", 0.9969, 0.9995, 0.0847], ["Si", 0.2491, 0.2521, 0.0869], ["Si", 0.9937, 0.5019, 0.0872], ["Si", 0.2488, 0.756, 0.0861], ["Si", 0.4975, 0.9986, 0.0865], ["Si", 0.7497, 0.2516, 0.0849], ["Si", 0.4993, 0.499, 0.0849], ["Si", 0.7565, 0.7446, 0.0865], ["Si", 0.1183, 0.3776, 0.0463], ["Si", 0.3683, 0.1226, 0.0437], ["Si", 0.1201, 0.872, 0.0407], ["Si", 0.3747, 0.6323, 0.0436], ["Si", 0.625, 0.3742, 0.0398], ["Si", 0.8743, 0.1277, 0.0402], ["Si", 0.6254, 0.8664, 0.0466], ["Si", 0.875, 0.6191, 0.0399], ["Si", 0.0209, 0.241, 0.9989], ["Si", 0.2211, 0.0235, 1.0], ["Si", 0.0224, 0.7211, 0.9966], ["Si", 0.2291, 0.5188, 0.0066], ["Si", 0.5141, 0.2227, 0.0018], ["Si", 0.7275, 0.0061, 0.0042], ["Si", 0.5264, 0.7279, 0.0003], ["Si", 0.7306, 0.5154, 0.9945], ["O", 0.937, 0.8937, 0.8626], ["Hf", 0.53, 0.8583, 0.5343], ["Hf", 0.4229, 0.1252, 0.5838], ["O", 0.2646, 0.8524, 0.4678], ["Hf", 0.6542, 0.4532, 0.6951], ["Hf", 0.5912, 0.2828, 0.8108], ["O", 0.7039, 0.595, 0.6585], ["O", 0.4025, 0.0242, 0.6485], ["O", 0.9979, 0.6512, 0.8358], ["B", 0.2078, 0.2081, 0.8688], ["Hf", 0.3647, 0.387, 0.9203], ["O", 0.6377, 0.0053, 0.6838], ["O", 0.4887, 0.8004, 0.957], ["O", 0.6362, 0.1307, 0.4488], ["O", 0.306, 0.2207, 0.8947], ["O", 0.492, 0.6097, 0.8215], ["O", 0.9802, 0.1027, 0.7932], ["O", 0.7294, 0.8223, 0.6257], ["O", 0.6261, 0.6226, 0.9871], ["Hf", 0.8618, 0.3408, 0.9104], ["Hf", 0.7356, 0.9626, 0.7399], ["O", 0.9422, 0.6929, 0.7572], ["Hf", 0.6883, 0.6453, 0.5928], ["Hf", 0.5459, 0.8838, 0.644], ["O", 0.1603, 0.092, 0.8633], ["O", 0.8532, 0.3165, 0.7737], ["O", 0.8526, 0.0748, 0.627], ["O", 0.7474, 0.957, 0.9549], ["O", 0.2972, 0.6688, 0.6332], ["O", 0.679, 0.7815, 0.7222], ["Hf", 0.536, 0.0122, 0.8296], ["O", 0.1641, 0.7776, 0.701], ["O", 0.6006, 0.8969, 0.7852], ["O", 0.2615, 0.5739, 0.8151], ["Hf", 0.1094, 0.7006, 0.6495], ["O", 0.5727, 0.2109, 0.6271], ["Hf", 0.0007, 0.2802, 0.8128], ["O", 0.6532, 0.3073, 0.7474], ["O", 0.7964, 0.5314, 0.7338], ["O", 0.7478, 0.2129, 0.9279], ["Hf", 0.3872, 0.6205, 0.5776], ["O", 0.3326, 0.5898, 0.7018], ["O", 0.733, 0.6589, 0.4632], ["O", 0.2364, 0.8026, 0.8848], ["B", 0.2353, 0.4962, 0.6989], ["O", 0.5495, 0.5548, 0.7409], ["O", 0.3943, 0.3051, 0.604], ["Hf", 0.381, 0.5319, 0.7669], ["O", 0.1586, 0.3077, 0.8472], ["O", 0.5639, 0.4824, 0.4837], ["O", 0.9302, 0.6804, 0.6499], ["O", 0.8974, 0.2012, 0.8611], ["O", 0.3146, 0.4287, 0.9782], ["O", 0.475, 0.9591, 0.9059], ["O", 0.4295, 0.3635, 0.789], ["Hf", 0.597, 0.7091, 0.7743], ["Hf", 0.224, 0.0101, 0.4962], ["O", 0.7816, 0.4666, 0.9491], ["O", 0.5197, 0.7285, 0.6083], ["Hf", 0.8944, 0.901, 0.6359], ["O", 0.768, 0.3335, 0.6699], ["O", 0.4943, 0.752, 0.8823], ["O", 0.6761, 0.4117, 0.8446], ["B", 0.376, 0.0797, 0.6862], ["O", 0.4865, 0.2426, 0.951], ["Hf", 0.8822, 0.5398, 0.7909], ["O", 0.189, 0.7967, 0.7991], ["O", 0.73, 0.6434, 0.8124], ["O", 0.1346, 0.6409, 0.4497], ["B", 0.7714, 0.2559, 0.7479], ["O", 0.5426, 0.5166, 0.5716], ["O", 0.1293, 0.6172, 0.9854], ["O", 0.5102, 0.4052, 0.6596], ["O", 0.7882, 0.5353, 0.5552], ["Hf", 0.1202, 0.5095, 0.8495], ["O", 0.6963, 0.1126, 0.8008], ["Hf", 0.2648, 0.8585, 0.7428], ["O", 0.9551, 0.7772, 0.9546], ["Hf", 0.2765, 0.9738, 0.8915], ["B", 0.4911, 0.3122, 0.6322], ["O", 0.6102, 0.1018, 0.992], ["Hf", 0.8283, 0.689, 0.701], ["Hf", 0.6191, 0.5796, 0.869], ["O", 0.1394, 0.5174, 0.6749], ["O", 0.5381, 0.9717, 0.5852], ["Hf", 0.462, 0.3901, 0.5306], ["O", 0.0473, 0.0036, 0.4813], ["O", 0.7645, 0.3249, 0.4764], ["O", 0.267, 0.4106, 0.7304], ["O", 0.3874, 0.3668, 0.4561], ["O", 0.7937, 0.1482, 0.7247], ["O", 0.9873, 0.3002, 0.953], ["O", 0.8749, 0.8634, 0.4486], ["Hf", 0.8401, 0.0414, 0.8358], ["O", 0.4847, 0.2114, 0.5337], ["O", 0.9493, 0.5051, 0.476], ["Hf", 0.8321, 0.8355, 0.9124], ["O", 0.8736, 0.8888, 0.6985], ["O", 0.3881, 0.2036, 0.6929], ["O", 0.2639, 0.9788, 0.9539], ["O", 0.1069, 0.9631, 0.7582], ["O", 0.4212, 0.7855, 0.6836], ["O", 0.316, 0.4848, 0.5431], ["Hf", 0.3351, 0.2275, 0.7524], ["Hf", 0.775, 0.5046, 0.4948], ["O", 0.2274, 0.4907, 0.8989], ["O", 0.6735, 0.7609, 0.5423], ["O", 0.5532, 0.1769, 0.8655], ["O", 0.0488, 0.4489, 0.7893], ["O", 0.0622, 0.8512, 0.6177], ["O", 0.9401, 0.4292, 0.8586], ["O", 0.1598, 0.1819, 0.7679], ["O", 0.3882, 0.7494, 0.5359], ["O", 0.3979, 0.7422, 0.7693], ["O", 0.2483, 0.175, 0.4728], ["O", 0.5003, 0.9584, 0.4817], ["O", 0.7359, 0.6947, 0.9], ["B", 0.4892, 0.832, 0.9153], ["O", 0.1221, 0.1333, 0.9911], ["Hf", 0.0054, 0.8089, 0.8032], ["Hf", 0.3413, 0.74, 0.8366], ["Hf", 0.7292, 0.1634, 0.6594], ["O", 0.5052, 0.4868, 0.9053], ["O", 0.851, 0.9118, 0.7868], ["O", 0.457, 0.1383, 0.7899], ["Hf", 0.6126, 0.1066, 0.9215], ["B", 0.086, 0.0779, 0.7708], ["O", 0.3713, 0.9319, 0.8325], ["B", 0.3565, 0.6851, 0.6728], ["O", 0.7012, 0.9802, 0.8749], ["O", 0.2893, 0.034, 0.5535], ["O", 0.3346, 0.021, 0.7231]]}, "structure_after_r2scan": {"lattice_angstrom": [[10.88, 0.0, 0.0], [0.0, 10.88, 0.0], [0.0, 0.0, 31.484]], "sites_fractional": [["Si", 0.9838, 0.9697, 0.4341], ["Si", 0.2854, 0.2686, 0.4316], ["Si", 0.0252, 0.5371, 0.433], ["Si", 0.2261, 0.7426, 0.429], ["Si", 0.5291, 0.0256, 0.435], ["Si", 0.7265, 0.2409, 0.4351], ["Si", 0.4926, 0.4749, 0.4315], ["Si", 0.7831, 0.7637, 0.4285], ["Si", 0.1304, 0.3795, 0.3944], ["Si", 0.3861, 0.126, 0.3882], ["Si", 0.1194, 0.8752, 0.3847], ["Si", 0.3797, 0.6277, 0.3932], ["Si", 0.6274, 0.3714, 0.3862], ["Si", 0.8783, 0.1282, 0.3957], ["Si", 0.6306, 0.8772, 0.3921], ["Si", 0.8876, 0.629, 0.3843], ["Si", 0.0028, 0.2518, 0.3494], ["Si", 0.2524, 0.0028, 0.3458], ["Si", 0.0025, 0.7527, 0.3411], ["Si", 0.2534, 0.5018, 0.3478], ["Si", 0.5023, 0.2505, 0.3432], ["Si", 0.7541, 0.0046, 0.3479], ["Si", 0.5031, 0.7524, 0.3479], ["Si", 0.7531, 0.5023, 0.3453], ["Si", 0.125, 0.125, 0.3024], ["Si", 0.375, 0.375, 0.3024], ["Si", 0.125, 0.625, 0.3024], ["Si", 0.375, 0.875, 0.3024], ["Si", 0.625, 0.125, 0.3024], ["Si", 0.875, 0.375, 0.3024], ["Si", 0.625, 0.625, 0.3024], ["Si", 0.875, 0.875, 0.3024], ["Si", 0.0, 0.0, 0.2592], ["Si", 0.25, 0.25, 0.2592], ["Si", 0.0, 0.5, 0.2592], ["Si", 0.25, 0.75, 0.2592], ["Si", 0.5, 0.0, 0.2592], ["Si", 0.75, 0.25, 0.2592], ["Si", 0.5, 0.5, 0.2592], ["Si", 0.75, 0.75, 0.2592], ["Si", 0.125, 0.375, 0.216], ["Si", 0.375, 0.125, 0.216], ["Si", 0.125, 0.875, 0.216], ["Si", 0.375, 0.625, 0.216], ["Si", 0.625, 0.375, 0.216], ["Si", 0.875, 0.125, 0.216], ["Si", 0.625, 0.875, 0.216], ["Si", 0.875, 0.625, 0.216], ["Si", 0.0, 0.25, 0.1728], ["Si", 0.25, 0.0, 0.1728], ["Si", 0.0, 0.75, 0.1728], ["Si", 0.25, 0.5, 0.1728], ["Si", 0.5, 0.25, 0.1728], ["Si", 0.75, 0.0, 0.1728], ["Si", 0.5, 0.75, 0.1728], ["Si", 0.75, 0.5, 0.1728], ["Si", 0.125, 0.125, 0.1296], ["Si", 0.375, 0.375, 0.1296], ["Si", 0.125, 0.625, 0.1296], ["Si", 0.375, 0.875, 0.1296], ["Si", 0.625, 0.125, 0.1296], ["Si", 0.875, 0.375, 0.1296], ["Si", 0.625, 0.625, 0.1296], ["Si", 0.875, 0.875, 0.1296], ["Si", 0.996, 0.9992, 0.0847], ["Si", 0.2487, 0.2518, 0.087], ["Si", 0.9944, 0.5008, 0.087], ["Si", 0.2484, 0.7554, 0.0859], ["Si", 0.4974, 0.9987, 0.0865], ["Si", 0.748, 0.2521, 0.0847], ["Si", 0.4977, 0.5003, 0.0848], ["Si", 0.7551, 0.7453, 0.0865], ["Si", 0.1199, 0.3773, 0.0456], ["Si", 0.3654, 0.1202, 0.0437], ["Si", 0.1164, 0.869, 0.0406], ["Si", 0.3726, 0.6322, 0.0426], ["Si", 0.6204, 0.3733, 0.0395], ["Si", 0.8712, 0.1264, 0.0401], ["Si", 0.6232, 0.8657, 0.0459], ["Si", 0.872, 0.618, 0.0403], ["Si", 0.022, 0.236, 0.0005], ["Si", 0.219, 0.0187, 0.0007], ["Si", 0.0167, 0.7188, 0.9965], ["Si", 0.2264, 0.5205, 0.0049], ["Si", 0.5073, 0.2223, 0.0015], ["Si", 0.7221, 0.0074, 0.0035], ["Si", 0.5244, 0.7282, 0.9994], ["Si", 0.7266, 0.5157, 0.9955], ["O", 0.9167, 0.8915, 0.8621], ["Hf", 0.4861, 0.8665, 0.5338], ["Hf", 0.4038, 0.1245, 0.5864], ["O", 0.2699, 0.8408, 0.4647], ["Hf", 0.6281, 0.4518, 0.6934], ["Hf", 0.5751, 0.2878, 0.8095], ["O", 0.6829, 0.5906, 0.6577], ["O", 0.381, 0.0204, 0.65], ["O", 0.9681, 0.6458, 0.8376], ["B", 0.1908, 0.2078, 0.8678], ["Hf", 0.3577, 0.3846, 0.9164], ["O", 0.6145, 0.0024, 0.6829], ["O", 0.4861, 0.8012, 0.9556], ["O", 0.6274, 0.1326, 0.449], ["O", 0.2926, 0.2199, 0.8923], ["O", 0.4629, 0.6129, 0.8196], ["O", 0.9628, 0.0954, 0.7934], ["O", 0.7079, 0.8191, 0.6229], ["O", 0.6231, 0.6225, 0.9848], ["Hf", 0.8592, 0.3345, 0.9144], ["Hf", 0.7125, 0.9631, 0.7393], ["O", 0.9111, 0.6845, 0.7584], ["Hf", 0.6663, 0.6473, 0.5906], ["Hf", 0.5235, 0.8763, 0.6448], ["O", 0.1396, 0.0928, 0.8646], ["O", 0.834, 0.3053, 0.7721], ["O", 0.8291, 0.0707, 0.6266], ["O", 0.7412, 0.9587, 0.9538], ["O", 0.2716, 0.6624, 0.6329], ["O", 0.6509, 0.7812, 0.7196], ["Hf", 0.5169, 0.014, 0.8298], ["O", 0.1331, 0.7698, 0.6992], ["O", 0.5731, 0.9017, 0.783], ["O", 0.2278, 0.5802, 0.8102], ["Hf", 0.0829, 0.6931, 0.6474], ["O", 0.5453, 0.2096, 0.6277], ["Hf", 0.9805, 0.2749, 0.8129], ["O", 0.6322, 0.3016, 0.7458], ["O", 0.7651, 0.5257, 0.735], ["O", 0.7358, 0.2132, 0.9281], ["Hf", 0.37, 0.6093, 0.5794], ["O", 0.3022, 0.588, 0.7023], ["O", 0.7373, 0.6692, 0.4647], ["O", 0.2116, 0.8045, 0.8834], ["B", 0.2087, 0.49, 0.6984], ["O", 0.5206, 0.5578, 0.7386], ["O", 0.3449, 0.2764, 0.6165], ["Hf", 0.3551, 0.5305, 0.7662], ["O", 0.1433, 0.3057, 0.8446], ["O", 0.5617, 0.4954, 0.4783], ["O", 0.9049, 0.6784, 0.6516], ["O", 0.8784, 0.1963, 0.8607], ["O", 0.31, 0.4387, 0.9729], ["O", 0.4605, 0.96, 0.9042], ["O", 0.4112, 0.3649, 0.7884], ["Hf", 0.5636, 0.7153, 0.7712], ["Hf", 0.2424, 0.0083, 0.4892], ["O", 0.7821, 0.4643, 0.9509], ["O", 0.4968, 0.7135, 0.6139], ["Hf", 0.8709, 0.897, 0.6358], ["O", 0.7406, 0.331, 0.6684], ["O", 0.4738, 0.751, 0.8811], ["O", 0.6777, 0.435, 0.8293], ["B", 0.3632, 0.0762, 0.6882], ["O", 0.475, 0.2411, 0.9506], ["Hf", 0.8398, 0.5287, 0.7937], ["O", 0.1588, 0.8048, 0.7974], ["O", 0.6996, 0.6629, 0.8105], ["O", 0.1303, 0.6382, 0.4474], ["B", 0.75, 0.2495, 0.7464], ["O", 0.5296, 0.5152, 0.5675], ["O", 0.1243, 0.6167, 0.9835], ["O", 0.4794, 0.404, 0.6594], ["O", 0.777, 0.5497, 0.5532], ["Hf", 0.0972, 0.5076, 0.8484], ["O", 0.6773, 0.1107, 0.7991], ["Hf", 0.2347, 0.8577, 0.7395], ["O", 0.9461, 0.7721, 0.9541], ["Hf", 0.2586, 0.974, 0.8917], ["B", 0.4522, 0.3, 0.6378], ["O", 0.6034, 0.1014, 0.991], ["Hf", 0.8036, 0.6846, 0.7026], ["Hf", 0.6001, 0.5921, 0.8647], ["O", 0.1133, 0.5089, 0.6741], ["O", 0.5179, 0.9659, 0.5874], ["Hf", 0.4533, 0.3974, 0.5227], ["O", 0.0639, 0.0045, 0.4763], ["O", 0.7547, 0.328, 0.4756], ["O", 0.2448, 0.4041, 0.7294], ["O", 0.3877, 0.3725, 0.4526], ["O", 0.7719, 0.1437, 0.7223], ["O", 0.9891, 0.2927, 0.9538], ["O", 0.8786, 0.8681, 0.4476], ["Hf", 0.8199, 0.038, 0.835], ["O", 0.4689, 0.2273, 0.54], ["O", 0.9439, 0.5032, 0.4743], ["Hf", 0.821, 0.8317, 0.9134], ["O", 0.8473, 0.8849, 0.6982], ["O", 0.388, 0.1976, 0.6966], ["O", 0.2578, 0.9716, 0.9541], ["O", 0.0817, 0.9675, 0.7499], ["O", 0.3857, 0.7861, 0.6841], ["O", 0.306, 0.4752, 0.5422], ["Hf", 0.3158, 0.2252, 0.7534], ["Hf", 0.7701, 0.5098, 0.4931], ["O", 0.2266, 0.4912, 0.892], ["O", 0.6253, 0.7636, 0.5415], ["O", 0.5455, 0.1841, 0.8644], ["O", 0.0138, 0.4475, 0.7902], ["O", 0.0365, 0.845, 0.6163], ["O", 0.9274, 0.4208, 0.8621], ["O", 0.1381, 0.1809, 0.7667], ["O", 0.358, 0.7435, 0.5406], ["O", 0.3689, 0.7464, 0.7683], ["O", 0.2531, 0.1834, 0.4722], ["O", 0.4673, 0.9754, 0.48], ["O", 0.7185, 0.6964, 0.8991], ["B", 0.4761, 0.8329, 0.9141], ["O", 0.1224, 0.1297, 0.9902], ["Hf", 0.9759, 0.7991, 0.8037], ["Hf", 0.3128, 0.7423, 0.835], ["Hf", 0.7044, 0.1601, 0.6579], ["O", 0.505, 0.4663, 0.8954], ["O", 0.8272, 0.9082, 0.7858], ["O", 0.4368, 0.1409, 0.7916], ["Hf", 0.6007, 0.1075, 0.9211], ["B", 0.0642, 0.0762, 0.768], ["O", 0.3514, 0.9319, 0.8327], ["B", 0.3256, 0.6825, 0.6729], ["O", 0.6811, 0.9808, 0.8737], ["O", 0.3012, 0.0138, 0.5478], ["O", 0.3146, 0.0201, 0.7242]]}, "definitions": "The barrier for holes is the channel's valence edge less the insulator's, and that for electrons is the insulator's conduction edge less the channel's. By our own rule, the glass's valence edge passes over one filled level for every 20 anions, which in oxides usually puts it 0.2 to 0.7 eV under the highest, and with nitrogen can put it further. Its conduction edge passes over up to as many empty levels that are spread over fewer than ten atoms.", "run_times": ["r²SCAN and HSE06 on the channel's crystal in our DFT code (8 atoms): 26 s on 16 vCPUs (Intel Xeon).", "melt, quench and vibrations of the glass with PET-MAD, 6 runs (116 atoms): 1,076 to 4,463 s each on 4 vCPUs (AMD EPYC, Intel Xeon).", "r²SCAN relaxation of the glass in our DFT code, 6 runs (116 atoms): 196 to 1,174 s each on 16 vCPUs (AMD EPYC, Intel Xeon).", "levels of the glass in our DFT code, once with HSE06 and twice with dielectric-dependent PBE0, 6 runs (116 atoms): 834 to 1,668 s each on 16 vCPUs (Intel Xeon).", "melt and quench of the insulator on the channel with PET-MAD, 10 runs (220 atoms): 601 to 1,314 s each on 16 vCPUs (AMD EPYC, Intel Xeon).", "r²SCAN relaxation of the stack in our DFT code, 10 runs (220 atoms): 128 to 435 s each on 16 vCPUs (AMD EPYC, Intel Xeon)."]}